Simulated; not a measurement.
{"formula": "Sr4CaH10", "space_group": "R-3m", "property": "effective masses", "method": {"name": "r²SCAN without spin–orbit coupling or phonons, as the bare bands' conductivity masses, averaged over each edge's carriers at 300 K", "program": "The DFT code and BoltzTraP2 26.3.1", "known_error": "In our tests against HSE06 with spin–orbit coupling, r²SCAN's mean masses were 8% off for the electrons of 12 semiconductors and 13% off for the holes of nine, which were mostly too light."}, "notes": ["A carrier's mass is the harmonic mean over directions.", "The distance to the next band is the least at one k-point, among the states within 0.1 eV of the edge.", "Coordinates of k are in the reciprocal axes of the conventional cell."], "values": {"electron_mass_mₑ": 0.53, "electron_masses_by_direction_mₑ": {"in the ab plane": 0.52, "along c": 0.55}, "electron_density_of_states_mass_mₑ": 1.2, "effective_density_of_conduction_states_at_300_K_per_cm3": 3.4e+19, "conduction_bottom_at": "zone-boundary point k = (0, 0.5, 1)", "distance_to_the_next_conduction_band_eV": 0.38, "hole_mass_mₑ": 0.4, "hole_masses_by_direction_mₑ": {"in the ab plane": 0.39, "along c": 0.44}, "hole_density_of_states_mass_mₑ": 0.39, "effective_density_of_valence_states_at_300_K_per_cm3": 6.1e+18, "valence_top_at": "Γ", "distance_to_the_next_valence_band_eV": 0.6}, "structure": {"cell": {"a": 4.087, "c": 49.899}, "sites": [["Sr", "6c", 0, 0, 0.2008], ["Sr", "6c", 0, 0, 0.3975], ["Ca", "3a", 0, 0, 0], ["H", "6c", 0, 0, 0.0468], ["H", "6c", 0, 0, 0.1499], ["H", "6c", 0, 0, 0.2518], ["H", "6c", 0, 0, 0.3473], ["H", "6c", 0, 0, 0.4485]], "relaxed_in": "r²SCAN", "starting_structure": "a calculated one from the Alexandria database"}, "ground_state": {"method": "r²SCAN", "program": "dft", "energy_above_hull_meV_per_atom": 36, "magnetic_order": "none"}, "notes_on_the_results": {"notes": ["The remaining notes are on the crystal's structure and ground state.", "At its size, the gap in r²SCAN is typically 20 to 40% too narrow, by our tests, and can be under half the real one."]}, "run_times": {"this_property": ["r²SCAN single point with band energies (15 atoms, 49 k-points, bands at 28 k-points): 12 s on 4 vCPUs (Intel Xeon).", "r²SCAN single point with band energies, 5 runs (15 atoms, 49 k-points): from 9 s (bands at 250 k-points) to 16 s (bands at 256 k-points) on 16 vCPUs (Intel Xeon), summing to 62 s.", "BoltzTraP2, band interpolation and Boltzmann transport (15 atoms, 3 bands, 606 irreducible k-points): 9 s on 4 vCPUs (AMD EPYC).", "Together these used 18 vCPU-minutes."]}}